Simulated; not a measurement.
{"formula": "WFe2P12", "space_group": "Pbcn", "property": "Mössbauer parameters", "of": {"nucleus": "57Fe"}, "method": {"name": "r²SCAN", "program": "dft", "known_error": "In our tests its isomer shifts missed 37 measured ones by 0.07 mm/s on average, and its splittings were typically a quarter off, but far more in FeSi, FeP and FeSe and where d orbitals are nearly degenerate."}, "notes": ["The parameters are for atoms at rest. Velocities are for the γ ray of 14.41 keV. The splitting has the sign of eQVzz, for the excited level's tabulated quadrupole moment Q of +160 mb (Stone, IAEA, INDC(NDS)-0833, 2021).", "The isomer shift is against α-iron, at room temperature, from the density at the nucleus by a straight line that is fitted to the measured shifts of 37 sites.", "Spin–orbit coupling is left out, which can move the gradients at and beside W. In our tests it moved some heavy elements' by next to nothing, and Bi's in Bi₂Se₃ by over half."], "caution": "The crystal's structure or ground state is in some doubt; see the notes after the results.", "structure": {"cell": {"a": 13.729, "b": 5.677, "c": 11.093}, "sites": [["W", "4c", 0, 0.0999, 0.25], ["Fe", "8d", 0.1505, 0.396, 0.5416], ["P", "8d", 0.0081, 0.246, 0.6016], ["P", "8d", 0.0872, 0.4375, 0.3556], ["P", "8d", 0.0916, 0.2353, 0.0611], ["P", "8d", 0.1685, 0.017, 0.8046], ["P", "8d", 0.1894, 0.3812, 0.7293], ["P", "8d", 0.2024, 0.0312, 0.5003]], "relaxed_in": "r²SCAN", "starting_structure": "a calculated one from the Materials Project"}, "values": {"sites": {"Fe": {"isomer_shift_mm_per_s": -0.02, "quadrupole_splitting_mm_per_s": 0.48, "Vzz_1e21_V_per_m2": 2.89, "asymmetry": 0.13, "Vzz_axis": "at 13° to its shortest bond (to P)"}}}, "ground_state": {"method": "r²SCAN", "program": "dft", "energy_above_hull_meV_per_atom": 0, "magnetic_order": "none"}, "notes_on_the_results": {"notes": ["By Löwdin's projections, Fe's d orbitals hold 7.13 electrons, and dxy + dx²−y² − (dxz + dyz)/2 − dz² is +0.08, with z along the axis of Vzz. These counts move charge from anions to cations, so they compare only between sites with like neighbours, and to about 0.03 electron. A positive imbalance makes Vzz more positive, but uneven p orbitals, which aren't counted, often outweigh it.", "The remaining notes are on the crystal's structure and ground state.", "The ground state's bands, in r²SCAN, touch or overlap only slightly, and that functional can close a real gap."]}, "run_times": {"this_property": ["r²SCAN single point with electric field gradients, 2 runs (60 atoms): 30 s (72 k-points) and 51 s (120 k-points) on 16 vCPUs (AMD EPYC).", "r²SCAN single point (60 atoms, 120 k-points): 97 s on 16 vCPUs (AMD EPYC).", "Together these used 47 vCPU-minutes."]}}